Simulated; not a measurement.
{"step": "O–H → H on another O, sought towards the channel's middle, in a cell of charge +1", "site": "one of the stack's own O atoms", "place": "0.6 Å into the amorphous In₂O₃ from interface 1, amorphous In₂O₃ under amorphous HfO₂", "stack": "amorphous HfO₂ on amorphous In₂O₃", "series": ["a proton's hop in amorphous In₂O₃, towards the channel's middle, in a stack of amorphous HfO₂ on amorphous In₂O₃, by its depth at interface 1, amorphous In₂O₃ under amorphous HfO₂"], "model": "The clean cell has 250 atoms and is 11.0 × 11.0 Å in the plane. It repeats 14 Å of amorphous In₂O₃ and 12 Å of amorphous HfO₂, with no vacuum. The periodic stack has 14 Å of amorphous In₂O₃ and 12 Å of amorphous HfO₂, with two abrupt interfaces and no hydrogen. Both glasses were melted and quenched together, with walls to keep their cations from mixing, on the learned potential NEP89, and then annealed on the learned potential PET-MAD, while a restraint kept the layers from polarising along the normal. This one was chosen from 8 that r²SCAN relaxed, by their energies, gaps, built-in fields and odd coordinations. r²SCAN aged it by keeping whichever of 420 local disturbances lowered it without ordering the glass further, and relaxed its atoms and its period at a fixed area. It is one model of many possible local structures.", "method": "Plane-wave PAW DFT in our DFT code, with waves that fade out about a cutoff of 510 eV and end at 561, the one k-point (¼, ¼, ¼) and 0.01 eV of Gaussian smearing. A model of springs sketched routes for this step, with its possible partners and the sides from which they meet. PET-MAD and another learned potential followed those, and proposed 2 routes. The meta-GGA r²SCAN took a single point at each one's top, and relaxed the ends of each, with all atoms free in a fixed lattice. It ran a climbing-image nudged elastic band of five inner images on 1 of them. The screened hybrid HSE06 then relaxed that route's ends and band again. The values in the double range-separated hybrid HISS are single points on HSE06's structures. A charge's periodic images are removed by this study's own solution of Komsa and Pasquarello's model for layered dielectrics. A band edge is the bulk's in the same functional, lined up by the potential in its layer. Every functional's start, top and end were solved with a search for lower electronic states. This is one step at one site of one model, and another mechanism can be lower. The energies have no vibrations, tunnelling or temperature.", "known_errors": "Against 10 measured activation energies of H₂'s reaction with dangling bonds and of the H's loss, with zero-point terms, HSE06 was 0.35 eV off on average (16% of their size). That missed our marks, but beat predicting no change between like cases. The others' mean misses were: HISS 0.36 eV (17%), r²SCAN 0.39 eV (18%). At the Si and Ge of a channel, its barriers counted from H₂ in the gas were on average 0.33 eV too low (21%), and its energies to free an H atom 0.48 eV too high (18%). Some of the measured barriers count from H₂ dissolved in the oxide, which could move that first error by 0.1 eV (6%) either way. Those are all in Si, SiGe, SiC or SiO₂, and no other material's, passivant's or step's energy was checked. In 162 cases drawn at random, a wider search from another seed found a top over 0.1 eV lower in r²SCAN for 11, by up to 1.05 eV (65% of its barrier). In 124 cases, VASP's r²SCAN barrier on the same structures differed by 0.01 eV on average (0.9%).", "notes": ["The two paths differ in whether Hf139–O250 changes, so some of the functionals' spread may come from that."], "conventions": "The reaction energy is the end's less the start's. Each is this route's own local minimum, with the reactants or the products side by side, and their lowest form can lie well under it. Atoms keep their numbers in the clean stack, but for added ones and the site's own H, which follow those, and z runs across the layers. Each near atom is given in one periodic image, so a bond may cross the cell's edge. An IAO charge is an atom's charge in our DFT code's intrinsic atomic orbitals. This thin cell's gap is wider than the bulk's, so it can hold a carrier on atoms that it would leave in a thick layer.", "bonds_in_HSE06": {"broken": ["In13–O90", "O237–H251"], "formed": ["In13–O174", "O220–H251"]}, "barrier_eV": {"HSE06": 0.52, "HISS": 0.48, "r²SCAN": 0.58}, "reverse_barrier_eV": {"HSE06": 0.55, "HISS": 0.64, "r²SCAN": 0.48}, "reaction_energy_eV": {"HSE06": -0.04, "HISS": -0.16, "r²SCAN": 0.09}, "agreement_of_the_functionals": {"spread_of_the_barrier": "0.10 eV, or 19% of HSE06's barrier", "all_give_the_reaction_energy_one_sign": false}, "paths": {"HSE06": {"distance_along_it_angstrom": [0.0, 0.54, 1.14, 1.72, 2.28, 2.85, 3.43], "uncorrected_energy_eV": [0.0, 0.02, 0.06, 0.36, 0.52, 0.05, -0.04], "lengths_angstrom": {"In13–O90": [2.21, 2.52, 2.87, 2.92, 2.94, 2.96, 2.99], "In13–O174": [2.88, 2.42, 2.23, 2.21, 2.19, 2.19, 2.19], "O220–H251": [2.82, 2.75, 2.51, 1.94, 1.39, 0.99, 0.97], "O237–H251": [0.97, 0.97, 0.98, 0.98, 1.08, 1.62, 1.85]}}, "r²SCAN": {"distance_along_it_angstrom": [0.0, 0.52, 0.98, 1.46, 2.01, 2.57, 3.21], "uncorrected_energy_eV": [0.0, 0.03, 0.16, 0.43, 0.57, 0.17, 0.08], "lengths_angstrom": {"In13–O90": [2.21, 2.42, 2.56, 2.62, 2.66, 2.7, 2.81], "In13–O174": [2.85, 2.47, 2.36, 2.31, 2.28, 2.26, 2.24], "Hf139–O250": [2.58, 2.48, 2.47, 2.51, 2.58, 2.73, 2.96], "O220–H251": [2.82, 2.71, 2.4, 1.92, 1.38, 1.0, 0.98], "O237–H251": [0.97, 0.98, 0.98, 0.98, 1.09, 1.62, 1.86]}}}, "hydrogen's_vibrations_in_r²SCAN": {"moving_atoms_with_all_others_held": ["H251"], "harmonic_modes_per_cm": {"start": [661, 965, 3479], "top": [607, 1394, 1713], "end": [769, 1061, 3429]}, "note": "The top's unstable mode needs atoms that are held here, so it isn't among these, and the top's zero-point term keeps a mode too many.", "zero_point_energy_to_add_eV": {"barrier": {"H": -0.086, "D": -0.061}, "reverse_barrier": {"H": -0.096, "D": -0.068}, "reaction_energy": {"H": 0.01, "D": 0.007}}}, "rates": {"about": "Estimates as (kT/h) exp(−barrier/kT), with any zero-point term above, and with no entropy or tunnelling. They are for atoms that already lie as at that end, so the supply of a reactant isn't in them. A barrier under 0.15 eV has none, nor has a path with no top between its ends, or an end that is held or that lies over a dip. The isotope ratio is from the harmonic partition functions of the modes above. An error of 0.1 eV is a factor of 18 at 125 °C, and of 6 at 400 °C.", "forward at 125 °C": {"log10_per_second": {"HSE06": 7.4, "HISS": 7.9, "r²SCAN": 6.7}, "spread_in_decades": 1.2, "rate_over_that_with_D_for_every_moving_H": 2.1}, "forward at 400 °C": {"log10_per_second": {"HSE06": 9.9, "HISS": 10.2, "r²SCAN": 9.4}, "spread_in_decades": 0.8, "rate_over_that_with_D_for_every_moving_H": 1.5}, "reverse at 125 °C": {"log10_per_second": {"HSE06": 7.2, "HISS": 6.0, "r²SCAN": 8.1}, "spread_in_decades": 2.1, "rate_over_that_with_D_for_every_moving_H": 2.2}, "reverse at 400 °C": {"log10_per_second": {"HSE06": 9.7, "HISS": 9.1, "r²SCAN": 10.3}, "spread_in_decades": 1.2, "rate_over_that_with_D_for_every_moving_H": 1.6}}, "electrons_in_HSE06": {"gap of amorphous In₂O₃, eV": 2.04, "start": {"iao_charges": {"H251": 0.39, "O220": -0.84, "O237": -0.74}}, "top": {"iao_charges": {"H251": 0.36, "O220": -0.82, "O237": -0.8}}, "end": {"iao_charges": {"H251": 0.36, "O220": -0.74, "O237": -0.83}}}, "ends_in_HSE06": {"start": [{"atom": "H251", "bonds_angstrom": {"O237": 0.97}}, {"atom": "O220", "bonds_angstrom": {"In3": 2.032, "In21": 2.143, "In12": 2.199}, "bond_angles_degrees": [102.6, 119.6, 132.3]}, {"atom": "O237", "bonds_angstrom": {"H251": 0.97, "In31": 2.145, "In3": 2.179, "Hf139": 2.392}, "bond_angles_degrees": [88.4, 96.8, 105.2, 111.2, 122.0, 128.3]}], "end": [{"atom": "H251", "bonds_angstrom": {"O220": 0.972}}, {"atom": "O220", "bonds_angstrom": {"H251": 0.972, "In3": 2.176, "In21": 2.299}, "bond_angles_degrees": [81.4, 95.2, 120.2]}, {"atom": "O237", "bonds_angstrom": {"In31": 2.072, "In3": 2.095, "Hf139": 2.119}, "bond_angles_degrees": [101.3, 109.6, 144.7]}]}, "near_atoms_in_HSE06_angstrom": {"start": {"H251": [0.26, 1.35, 0.37], "O237": [-0.51, 0.92, 0.78], "O220": [-0.04, -0.9, -1.31], "In3": [-1.7, 0.2, -0.9], "O107": [2.07, 0.47, 0.53], "Hf139": [1.0, -0.32, 2.16], "In12": [2.08, -0.36, -1.5], "O113": [0.37, -2.29, 1.51], "In21": [0.05, -2.95, -0.71], "In31": [-1.34, 2.13, 2.33], "O130": [2.12, -2.46, -0.95], "O185": [-3.38, 0.65, 0.57], "O224": [0.35, 1.35, 3.33], "O217": [-2.26, 1.62, -2.26], "O120": [-3.19, -1.25, -1.27], "O190": [-2.33, 0.41, 2.99], "O243": [-0.25, -1.2, 3.68], "O173": [0.02, 3.69, -1.28], "O191": [0.08, 3.64, 1.95], "In24": [3.62, 1.91, 0.54], "O225": [-1.92, -3.65, -1.11], "O111": [2.33, -0.68, -3.55], "O226": [-1.96, -0.69, -4.11], "O90": [-2.62, 4.22, 0.05], "In13": [-4.05, 2.62, 0.6], "O174": [5.14, 0.87, 2.0]}, "top, those over 0.1 Å from the start": {"H251": [0.0, 0.0, 0.0], "O237": [-0.45, 0.49, 0.85], "O220": [-0.03, -0.74, -1.17], "In3": [-1.86, 0.25, -0.92], "O107": [2.21, 0.31, 0.53], "In31": [-1.3, 1.99, 2.1], "O173": [0.06, 3.66, -1.4], "O191": [0.11, 3.53, 1.87], "In24": [3.47, 1.95, 0.48], "O225": [-1.93, -3.52, -1.14], "O90": [-2.47, 4.36, 0.07], "In13": [-4.41, 2.39, 1.05], "O174": [5.25, 0.94, 2.01]}, "end, those over 0.1 Å from the start": {"H251": [0.24, -0.51, -0.38], "O237": [-0.53, 0.63, 0.86], "In3": [-1.81, 0.33, -0.77], "O107": [2.16, 0.28, 0.45], "Hf139": [0.91, -0.28, 2.11], "In12": [2.29, -0.38, -1.58], "In21": [0.07, -3.06, -0.67], "In31": [-1.35, 2.03, 2.14], "O185": [-3.45, 0.63, 0.66], "O190": [-2.41, 0.48, 3.07], "O173": [0.09, 3.63, -1.4], "In24": [3.47, 1.9, 0.51], "O90": [-2.46, 4.36, 0.09], "In13": [-4.46, 2.38, 1.09]}}, "run_times": ["r²SCAN relaxation in our DFT code (250 atoms): 114 s on 16 vCPUs (AMD EPYC).", "r²SCAN single point with a search for lower states in our DFT code, 4 runs (250 to 251 atoms): 163 to 276 s each on 32 vCPUs (AMD EPYC, Intel Xeon).", "sketches of the reaction's routes from a model of springs: 6 s on 2 vCPUs (AMD EPYC).", "searches for saddles and their ends with a learned potential, and not DFT (251 atoms): 8 s on one shared H100.", "r²SCAN single point in our DFT code, 2 runs (251 atoms): 85 to 98 s each on 16 vCPUs (AMD EPYC, Intel Xeon).", "r²SCAN relaxation of a reaction's end in our DFT code, 4 runs (251 atoms): 177 to 389 s each on 16 vCPUs (AMD EPYC, Intel Xeon).", "search of the reaction's routes with the learned potential PET-MAD (251 atoms): 394 s on 16 vCPUs (Intel Xeon).", "r²SCAN elastic band in our DFT code (251 atoms): 1,056 s on 32 vCPUs (Intel Xeon).", "HSE06 relaxation in our DFT code (250 atoms): 29 s on one H200.", "HSE06 single point with a search for lower states in our DFT code, 4 runs (250 to 251 atoms): 55 to 64 s each on one H200.", "HSE06 relaxation of a reaction's end in our DFT code, 2 runs (251 atoms): 25 to 28 s each on one H200.", "HSE06 elastic band in our DFT code (251 atoms): 132 s on one H200.", "HISS single point with a search for lower states in our DFT code, 4 runs (250 to 251 atoms): 83 to 101 s each on one H200.", "r²SCAN displacements of hydrogen in our DFT code, 3 runs (251 atoms): 250 to 428 s each on 16 vCPUs (AMD EPYC, Intel Xeon)."]}